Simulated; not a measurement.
{"formula": "C22H40N4", "space_group": "P-1", "property": "spin–orbit splittings at the band edges", "method": {"name": "r²SCAN with spin–orbit coupling", "program": "dft", "known_error": "In our tests on 11 semiconductors with no atom heavier than tellurium, r²SCAN's split-off energies were typically 5% under the measured ones (in Carrier and Wei, arXiv:cond-mat/0403409), while its gaps are usually too narrow, and its spin splittings have had only one test against measurement (Sakano et al., arXiv:1205.3005)."}, "notes": ["The bands, and so the gap, were made self-consistent with spin–orbit coupling, with no atom moved.", "The crystal has an inversion, which with time reversal keeps every level twofold, so no band's spins are split.", "Coordinates of k are in the reciprocal axes of the conventional cell."], "caution": "The crystal's structure or ground state is in some doubt; see the notes after the results.", "structure": {"cell": {"a": 6.338, "b": 7.64, "c": 11.317, "alpha": 85.09, "beta": 76.1, "gamma": 73.85}, "sites": [["C", "2i", -0.0205, 0.3821, 0.2279], ["C", "2i", 0.0213, 0.8223, 0.3138], ["C", "2i", 0.0724, 0.9048, 0.1053], ["C", "2i", 0.1555, 0.9902, 0.8844], ["C", "2i", 0.1627, 0.7351, 0.4052], ["C", "2i", 0.1672, 0.3581, 0.1133], ["C", "2i", 0.2422, 0.4957, 0.7949], ["C", "2i", 0.2285, 0.8961, 0.9826], ["C", "2i", 0.3254, 0.8438, 0.416], ["C", "2i", 0.3846, 0.2278, 0.1339], ["C", "2i", 0.471, 0.7607, 0.5064], ["H", "2i", 0.0422, 0.7523, 0.7388], ["H", "2i", 0.068, 0.0359, 0.6597], ["H", "2i", 0.0294, 0.4384, 0.2996], ["H", "2i", 0.1113, 0.2466, 0.6821], ["H", "2i", 0.0511, 0.7238, 0.4945], ["H", "2i", 0.1144, 0.3063, 0.0409], ["H", "2i", 0.2248, 0.3602, 0.8273], ["H", "2i", 0.1969, 0.491, 0.0823], ["H", "2i", 0.2721, 0.9835, 0.7967], ["H", "2i", 0.2265, 0.9827, 0.4427], ["H", "2i", 0.2954, 0.5534, 0.8643], ["H", "2i", 0.2562, 0.5958, 0.3771], ["H", "2i", 0.3773, 0.4782, 0.7129], ["H", "2i", 0.3575, 0.0938, 0.1649], ["H", "2i", 0.3671, 0.7454, 0.5969], ["H", "2i", 0.4211, 0.3745, 0.5218], ["H", "2i", 0.4194, 0.1555, 0.4852], ["H", "2i", 0.4323, 0.8566, 0.3257], ["H", "2i", 0.4393, 0.2785, 0.2065], ["H", "2i", 0.472, 0.7355, 0.0563], ["N", "2i", 0.1616, 0.8159, 0.192], ["N", "2i", 0.4392, 0.7922, 0.976]], "relaxed_in": "r²SCAN+rVV10", "starting_structure": "a measured one from the Crystallography Open Database"}, "values": {"r²SCAN_gap_without_the_coupling_eV": 2.0, "r²SCAN_gap_with_the_coupling_eV": 2.0, "valence_top_at": "near k = (0.31, −0.17, 0.42)", "conduction_bottom_at": "near k = (0.46, 0.27, −0.1)", "valence_spin_splitting_meV": 0, "valence_spin_splitting_coefficient_α_eV_Å": 0, "conduction_spin_splitting_meV": 0, "conduction_spin_splitting_coefficient_α_eV_Å": 0}, "ground_state": {"method": "r²SCAN+rVV10", "program": "dft", "energy_above_hull_meV_per_atom": 94, "magnetic_order": "none"}, "notes_on_the_results": {"notes": ["Without the coupling, neither edge is a threefold level that lies clear of the other bands, so no split-off energy is given.", "The remaining notes are on the crystal's structure and ground state.", "Its volume ends 8% smaller than in the measured structure from which it began. The calculation leaves out thermal and zero-point expansion.", "In our tests on crystals of molecules, so narrow a gap in r²SCAN+rVV10 was typically 25 to 40% narrower than HSE06's, which may itself be too narrow."]}, "run_times": {"this_property": ["r²SCAN single point, 2 runs (66 atoms): 5 s (18 k-points) and 19 s (90 k-points) on 16 vCPUs (AMD EPYC).", "r²SCAN single point with band energies, 2 runs (66 atoms, 18 k-points): 16 s (bands at 92 k-points) and 18 s (bands at 85 k-points) on 16 vCPUs (AMD EPYC).", "r²SCAN+SOC single point with band energies (66 atoms, 18 k-points, with a search for the band edges over many further k-points): 25 s on 16 vCPUs (AMD EPYC).", "Together these used 22 vCPU-minutes."]}}